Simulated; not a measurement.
{"property": "capture of carriers at a defect's level", "host": "monoclinic HfO₂", "formula": "HfO2", "space_group": "P2_1/c", "defect": "Nb on a site of Hf next to an interstitial N", "symbol": "Nb_Hf–N_i", "level": "(-2/-3)", "method": "Every value is calculated by DFT, and not measured, in our plane-wave PAW DFT code. Each is under its method's name: the screened hybrid HSE06; DD-r²SCAN, which is r²SCAN with a share of 1/ε∞ = 0.22 of unscreened exact exchange; the middle-range hybrid HISS; or plain r²SCAN, whose gap is too narrow. The cell has 144 sites, on r²SCAN's lattice, with one mean-value k-point and smooth cutoffs centred on 510 eV (HSE06 and HISS) and 540 eV (DD-r²SCAN and r²SCAN). Each charge's start came from a search of many sites, shapes and spins in r²SCAN and HSE06, on an earlier build. HSE06 relaxed those starts. To find two states that a downhill path joins, one charge's structure is then given the other charge and relaxed. Each method relaxed both states at those spins, and followed each along the line through the minima, with closed shells kept unpolarised. Lower electronic states were searched for at both minima's structures, and not at the other points. The points take a looser SCF tolerance than the default, which moved a test's energy by under 0.2 meV. Where the carrier leaves its orbital on the defect, the difference of the two curves is extended as a straight line. Levels have Kumagai and Oba's correction (Phys. Rev. B 89, 195205), and count from that method's own band edges. The ions beyond the cell are added, as a second vibration that a point charge displaces, to the relaxation energies, Huang–Rhys factors, light, barriers and cross-sections. Cross-sections follow Alkauskas, Yan and Van de Walle (Phys. Rev. B 90, 075202), on each method's anharmonic curves. All take HSE06's electron–phonon coupling with the bands within 26 meV of the edge, uncorrected for the cell's charge, and a point charge's Sommerfeld factor at HSE06's harmonic mean mass. That analysis is by our own code. There is no spin–orbit coupling, dispersion term, vibrational entropy or narrowing of the gap by vibrations.", "lab_check": {"result": "This kind missed most of the marks that were set before it was compared with measurements. Only its levels passed. The figures are HSE06's, mostly for Si, Ge and GaN, and no gate oxide or silicon nitride was checked.", "levels": "Passed in HSE06 and DD-r²SCAN, and missed in the other two. 55 of 57 were found, and missed by 0.13 eV on average (10% of the gap), and by up to 0.67. DD-r²SCAN's missed by 0.13, HISS's by 0.18 and r²SCAN's by 0.28. Differences within a host missed by 0.14 eV, which is 90% of their mean size, though those over 0.2 eV had the right sign in 93% of pairs. The only three in oxides (Ga₂O₃ and ZnO) were all about 0.4 eV too shallow (34 to 71% of their depth). HSE06's gaps of GaN and AlN are 8% too narrow, and the other hybrids' 5 to 16% too wide. Oxides' gaps may be further off.", "relaxation_energies": "Missed. 20 were too large by 0.17 eV on average (53% of the measured mean), as an offset and not a factor, and the other hybrids' were larger still. In GaN about 0.07 eV of that comes from how the measured ones are defined. Changes within a host were good to 28%, and those over 0.1 eV had the right sign in 96% of pairs. Ten phonon energies were 37% too low, largely as they leave out the ions beyond the cell.", "light": "Missed. All 16 energies were too low, by 0.45 eV on average (17%; DD-r²SCAN's missed by 12% and HISS's by 11%) and by up to 1.3 in ZnO, though changes over 0.2 eV within a host all had the right sign. Ten widths in GaN were within 11% on average, but their order was unreliable.", "cross_sections": "Missed badly. 30 of 44 got a value. The 16 that release under three times their relaxation energy were off by a median factor of 10, and by up to 10⁵. The other 14 were off by a median factor of about 6,000, and by up to 10¹⁰ or more, nearly all too low, as were all 7 at attractive centres.", "barriers": "Missed. The cross-sections' own had a value for only 11, which missed by 0.02 eV on average, or as much as their size. Of the 16 classical barriers on the curves, 8 were under 0.1 eV, and the rest were 0.12 to 2.3 eV. So a high barrier or a small cross-section here doesn't show that the real capture is slow."}, "known_error": "A random sample, of 69 levels of 25 defects, was repeated in HSE06 in a cell about twice as large, at one k-point. In gaps over 2 eV the levels moved by 0.3% of the gap on average, the relaxation energies by 1.5% of their mean and the barriers by 5% of theirs. In narrower gaps those were 1.3%, 7% and 27%, the last mostly in a few cases. Cross-sections typically moved under twofold, but at worst by over 10⁵ (in Ge). By the later, fuller set of those repeats, about one in nine distances between the minima, and one in seven Huang–Rhys factors, moved by 10% or more. Searching 26 crossings in all coordinates changed their barriers by about 20% of their mean, and lowered 5 by over 0.1 eV. In a small cell, VASP's HSE06 repeated 172 sums of the two relaxation energies to 0.3% of their mean in the wider gaps, and to 0.5% in the narrower. In one more it ended in another electronic state, and was 55% higher. A barrier that rests on an extended curve is rough. Searching 61 defects again, with three times the random moves, found a lower state at 7 of their 183 stable charges (4%).", "definitions": "Q is the mass-weighted distance along the straight line from the higher charge's minimum (x = 0) to the lower's (x = 1). A charge's relaxation energy is its energy at the other's structure above its own minimum. Its phonon energy is from the cell's curvature along Q about that minimum, and its Huang–Rhys factor counts the phonons in its relaxation. A barrier on the curves is the least classical energy at which the two states meet, with the carrier at its band's edge. Tunnelling or a crossing off the line can make a real activation energy far lower, and a repulsive centre's field adds to it. Marcus's is (released − λ)²/4λ, for the mean relaxation energy λ, where the two are within twofold. A capture is inverted if it releases more than the final charge's relaxation energy. Light's energies are vertical ones, between the level and that band's edge. They're given where they lie in the gap and both charges keep the carrier on the defect, and don't show that it glows. A width is at half height, for a Gaussian. It takes one vibration along the line for all those in the cell, and so is narrower than they would give wherever soft and stiff ones both take part. A cross-section is for direct capture by many phonons alone, into one final structure, and is the coefficient over √(3kT/m), with the density-of-states mass. It leaves out capture through excited or hydrogen-like states, other vibrations, Auger capture and light, so a real one can be far larger. The carrier is taken to be in its band, though many oxides trap holes by themselves. A host's atom between the sites, with an empty site beside it, has sometimes just swung aside by about 1 Å, with its bonds whole. A small v is a vacancy.", "notes_with_values_in_HSE06_unless_they_name_another_method": ["In this host HSE06 traps a hole with no defect, about 0.11 eV from its band's edge. So a defect binds one only by as much as its level is deeper than that.", "Some of these results are doubtful; see the notes after them."], "band_gap_eV": {"HSE06": 5.72, "DD-r²SCAN": 6.58, "HISS": 6.58, "r²SCAN": 4.59}, "level_above_valence_band_eV": {"HSE06": 4.6, "DD-r²SCAN": 4.98, "HISS": 5.03, "r²SCAN": 3.92}, "distance_between_the_minima_u½Å": {"HSE06": 5.53, "DD-r²SCAN": 5.72, "HISS": 6.07, "r²SCAN": 4.83}, "longest_move_of_an_atom_Å": {"HSE06": 0.31, "DD-r²SCAN": 0.32, "HISS": 0.35, "r²SCAN": 0.27}, "part_of_each_relaxation_energy_from_ions_beyond_the_cell_eV": 0.28, "states": [{"charge": -2, "net_spin_μB": 0, "structure_in_HSE06": "One O lies between the sites, with 3 Hf at 2.08 to 2.16 Å, 1 N at 2.37 Å and 5 O at 2.37 to 2.68 Å. One Nb lies on a 7-fold site of Hf, with 1 N at 1.81 Å and 6 O at 1.96 to 2.41 Å. One N lies 0.94 Å from a 3-fold site of O, with 1 Nb at 1.81 Å, 3 Hf at 2.13 to 2.77 Å and 6 O at 2.37 to 2.71 Å.", "relaxation_energy_eV": {"HSE06": 1.04, "DD-r²SCAN": 1.09, "HISS": 1.15, "r²SCAN": 0.94}, "phonon_energy_meV": {"HSE06": 19, "DD-r²SCAN": 19, "HISS": 20, "r²SCAN": 19}, "Huang_Rhys_factor": {"HSE06": 44.0, "DD-r²SCAN": 46.0, "HISS": 48.0, "r²SCAN": 39.0}}, {"charge": -3, "net_spin_μB": 1, "structure_in_HSE06": "One O lies between the sites, with 3 Hf at 2.04 to 2.19 Å, 4 O at 2.39 to 2.59 Å and 1 N at 2.49 Å. One Nb lies on a 7-fold site of Hf, with 6 O at 1.98 to 2.36 Å and 1 N at 2.08 Å. One N lies between the sites, with 1 Nb at 2.08 Å, 3 Hf at 2.12 to 2.24 Å and 6 O at 2.38 to 2.71 Å. A 3-fold site of O is empty, 1.40 Å from the O, 2.13 Å from the Nb and 1.15 Å from the N.", "relaxation_energy_eV": {"HSE06": 1.22, "DD-r²SCAN": 1.28, "HISS": 1.37, "r²SCAN": 1.05}, "phonon_energy_meV": {"HSE06": 18, "DD-r²SCAN": 19, "HISS": 19, "r²SCAN": 18}, "Huang_Rhys_factor": {"HSE06": 54.0, "DD-r²SCAN": 57.0, "HISS": 60.0, "r²SCAN": 45.0}}], "electron_capture": {"reaction": "Nb_Hf–N_i(-2) + e⁻ → Nb_Hf–N_i(-3)", "centre": "repulsive", "energy_released_eV": {"HSE06": 1.12, "DD-r²SCAN": 1.6, "HISS": 1.54, "r²SCAN": 0.66}, "barrier_rests_on_an_extended_curve_in": "DD-r²SCAN and HISS", "barrier_on_the_curves_eV": {"HSE06": 0.0, "DD-r²SCAN": 0.02, "HISS": 0.0, "r²SCAN": 0.04}, "Marcus's_barrier_eV": {"HSE06": 0.0, "DD-r²SCAN": 0.04, "HISS": 0.02, "r²SCAN": 0.03}, "emitted_light_eV": {"DD-r²SCAN": 0.32, "HISS": 0.17}, "absorbed_light_that_frees_the_carrier_eV": {"HSE06": 2.16, "DD-r²SCAN": 2.7, "HISS": 2.7, "r²SCAN": 1.61}, "direct_multiphonon_cross_section_at_300_K_cm²": {"HSE06": 1.2e-17, "DD-r²SCAN": 6.5e-18, "HISS": 1.2e-17, "r²SCAN": 1.9e-18}, "its_range_among_the_hybrids_in_decades": 0.3, "in_HSE06": {"coupling_eV_per_u½Å": 0.03, "coupling_taken_at": "Nb_Hf–N_i(-3)", "Sommerfeld_factor_at_300_K": 0.00016, "coefficient_at_300_K_cm³_per_s": 1.1e-10, "cross_section_cm²": {"150 K": 9.8e-19, "450 K": 3.3e-17}, "its_activation_energy_near_300_K_eV": 0.08}}, "hole_capture": {"reaction": "Nb_Hf–N_i(-3) + h⁺ → Nb_Hf–N_i(-2)", "centre": "attractive", "energy_released_eV": {"HSE06": 4.6, "DD-r²SCAN": 4.98, "HISS": 5.03, "r²SCAN": 3.92}, "barrier_rests_on_an_extended_curve_in": "HSE06, DD-r²SCAN, HISS and r²SCAN", "barrier_on_the_curves_eV": {"HSE06": "over 2.5", "DD-r²SCAN": "over 2.5", "HISS": "over 2.5", "r²SCAN": "over 2.5"}, "Marcus's_barrier_eV": {"HSE06": "over 2.5", "DD-r²SCAN": "over 2.5", "HISS": "over 2.5", "r²SCAN": 2.15}, "emitted_light_eV": {"HSE06": 3.56, "DD-r²SCAN": 3.88, "HISS": 3.88, "r²SCAN": 2.98}, "its_width_at_0_K_eV": {"HSE06": 0.41, "DD-r²SCAN": 0.41, "HISS": 0.41, "r²SCAN": 0.41}, "absorbed_light_that_frees_the_carrier_eV": {"DD-r²SCAN": 6.26, "HISS": 6.41}, "doubts_on_the_cross_section": "In HSE06 the capture releases over three times its relaxation energy, where one vibration gives far too little, and other routes usually take over. An attractive centre often captures much faster through its hydrogen-like states.", "direct_multiphonon_cross_section_at_300_K_cm²": {"HSE06": "under 1e-24", "DD-r²SCAN": "under 1e-24", "HISS": "under 1e-24", "r²SCAN": "under 1e-24"}, "in_HSE06": {"coupling_eV_per_u½Å": 0.01, "coupling_taken_at": "Nb_Hf–N_i(-2)", "Sommerfeld_factor_at_300_K": 45.0}}, "agreement_between_methods": {"the_level_lies": {"in the gap's upper half": "HSE06, DD-r²SCAN, HISS and r²SCAN"}, "the_lower_barrier_on_the_curves_is": {"the electron's": "HSE06, DD-r²SCAN, HISS and r²SCAN"}, "the_electron's_capture_is": {"not inverted": "HSE06 and r²SCAN", "inverted": "DD-r²SCAN and HISS"}, "the_hole's_capture_is": {"inverted": "HSE06, DD-r²SCAN, HISS and r²SCAN"}, "range_of_λ_among_the_hybrids_as_percent_of_its_mean": 11}, "atoms_in_HSE06": {"orbital_that_takes_the_carrier": "By Löwdin's projections at x = 0.5 and one k-point, which can make like atoms differ, it has 70% on Nb1 (mostly d) and 7% on N1 (mostly p), and 1% on the half of the atoms that is furthest from the defect.", "bonds_and_near_distances_that_change_most_Å_from_-2_to_-3": ["Hf4–N1 2.770 → 2.243", "O12–Hf4 2.171 → 2.547", "Nb1–N1 1.815 → 2.078", "Hf1–O10 2.457 → 2.606", "O7–Nb1 2.384 → 2.237", "O11–Hf4 2.319 → 2.437"], "columns": "atom | place at x = 0, in Å from the defect's middle | move to x = 1, in Å | moments at x = 0 and 1, in μB | Bader charges likewise", "nearest_atoms": ["N1 | -0.49 0.71 0.27 | -0.15 0.16 0.09 | 0.00 0.02 | -1.45 -1.65", "O1 | 0.12 -0.39 -1.75 | 0.05 -0.01 0.11 | 0.00 0.02 | -1.33 -1.34", "Nb1 | 0.37 -0.33 1.48 | 0.07 -0.12 0.06 | 0.00 0.74 | 2.71 2.45", "O2 | -0.86 0.67 2.64 | 0.05 -0.11 0.06 | 0.00 0.03 | -1.29 -1.30", "O3 | -1.06 -1.64 1.15 | -0.01 -0.03 0.00 | 0.00 0.01 | -1.31 -1.33", "Hf1 | -1.65 -0.83 -0.76 | 0.05 0.09 0.06 | 0.00 0.03 | 2.73 2.68", "O4 | 2.07 0.49 0.56 | -0.02 0.01 0.00 | 0.00 0.02 | -1.38 -1.39", "Hf2 | 0.84 1.52 -1.19 | -0.07 0.00 0.09 | 0.00 0.01 | 2.71 2.69", "Hf3 | 1.22 -0.53 -3.60 | 0.00 0.02 0.03 | 0.00 0.00 | 2.76 2.76", "O5 | 1.58 0.52 3.12 | 0.07 0.01 0.03 | 0.00 0.01 | -1.39 -1.39", "O6 | 0.38 1.34 -3.36 | -0.05 -0.03 0.06 | 0.00 0.00 | -1.35 -1.35", "O7 | 1.16 -2.02 2.96 | 0.00 -0.01 -0.01 | 0.00 0.02 | -1.40 -1.40", "O8 | 1.55 -2.07 0.31 | 0.03 -0.04 0.00 | 0.00 0.01 | -1.39 -1.40", "O9 | -0.91 -2.67 -1.33 | 0.00 0.03 -0.01 | 0.00 0.00 | -1.35 -1.35", "Hf4 | -2.32 1.97 1.92 | 0.23 -0.15 -0.15 | 0.00 0.02 | 2.77 2.72", "O10 | -3.10 -2.01 -2.35 | -0.04 -0.01 -0.01 | 0.00 0.00 | -1.41 -1.41", "O11 | -3.51 3.08 0.27 | 0.00 0.00 -0.03 | 0.00 0.00 | -1.41 -1.41", "O12 | -3.90 3.12 2.87 | -0.05 0.03 0.03 | 0.00 0.00 | -1.41 -1.42"]}, "curves_in_HSE06": {"columns": "x | Q in u½Å | the cell's energy in eV above its own minimum, of Nb_Hf–N_i(-2) | of Nb_Hf–N_i(-3). Brackets mark a point that the curve leaves out, as one charge's electrons are changing their state there or before it, and a dash one that wasn't obtained.", "points": ["-1.05 | -5.79 | 2.646 | –", "-0.82 | -4.55 | 1.442 | –", "-0.59 | -3.24 | 0.639 | –", "-0.38 | -2.08 | 0.231 | (1.649)", "0.00 | 0.00 | 0.000 | 0.938", "0.25 | 1.38 | 0.067 | 0.552", "0.50 | 2.77 | 0.230 | 0.258", "0.75 | 4.15 | 0.458 | 0.069", "1.00 | 5.53 | 0.755 | 0.000", "1.36 | 7.54 | 1.412 | 0.196", "1.61 | 8.92 | 2.164 | 0.663", "1.84 | 10.16 | 3.207 | 1.471", "2.03 | 11.26 | (4.607) | 2.678"]}, "host_crystal": {"primitive_cell_Å": ["5.1136 0.0000 -0.0068", "0.0000 5.1816 0.0000", "-0.8647 0.0000 5.2237"], "supercell_matrix": [[-1, 2, -1], [1, 2, 1], [2, -1, -1]], "nearest_image_Å": 12.4, "means_over_directions_in_r²SCAN": {"optical_permittivity": 4.55, "static_permittivity": 17.6, "mean_longitudinal_optical_phonon_meV": 83}, "masses_of_one_band_and_valley_in_HSE06": {"electron": {"density_of_states": 1.6, "harmonic_mean": 1.3}, "hole": {"density_of_states": 3.1, "harmonic_mean": 2.7}}}, "notes_on_the_results": {"notes_with_values_in_HSE06_unless_they_name_another_method": ["This Nb_Hf–N_i(-2) lies 0.14 eV above the lowest that was found at that charge, and so is metastable. The level between the two charges' lowest states is at 4.74 eV from the valence band's edge.", "The search for starts, in HSE06 or r²SCAN, met a state a little under its own lowest Nb_Hf–N_i(-2), at this charge or another, in which the host had rearranged further or another defect had formed. That state wasn't taken as a start.", "The search for starts, in HSE06 or r²SCAN, met a state well under its own lowest Nb_Hf–N_i(-3), at this charge or another, in which the host had rearranged further or another defect had formed. That state wasn't taken as a start.", "In DD-r²SCAN and HISS the carrier changes its orbital on the defect between the minima. The curves keep to one orbital, so barriers beyond that change are less sure."]}, "run_times": ["HSE06 relaxation and search for lower electronic states in our DFT code, 4 runs (145 atoms): 33 to 51 s each on one H100.", "HSE06 in our DFT code: both charges' relaxations, the points of both curves, and the searches for lower electronic states (145 atoms): 276 s on one H100.", "HSE06 relaxation of the perfect supercell, and band edges in the primitive cell, in our DFT code (144 atoms): 19 s on one H200.", "HSE06 electron–phonon couplings with the band edges in our DFT code (145 atoms): 202 s on one H100.", "DD-r²SCAN in our DFT code: both charges' relaxations, the points of both curves, and the searches for lower electronic states (145 atoms): 345 s on one H100.", "DD-r²SCAN relaxation of the perfect supercell, and band edges in the primitive cell, in our DFT code (144 atoms): 17 s on one H200.", "HISS in our DFT code: both charges' relaxations, the points of both curves, and the searches for lower electronic states (145 atoms): 403 s on one H100.", "HISS relaxation of the perfect supercell, and band edges in the primitive cell, in our DFT code (144 atoms): 49 s on one H200.", "r²SCAN in our DFT code: both charges' relaxations, the points of both curves, and the searches for lower electronic states (145 atoms): 1,240 s on 32 vCPUs (AMD EPYC 9755).", "r²SCAN relaxation of the perfect supercell, and band edges in the primitive cell, in our DFT code (144 atoms): 20 s on 32 vCPUs (AMD EPYC)."]}